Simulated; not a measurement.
{"formula": "Mg3Ta2O8", "space_group": "C2/c", "property": "shifts of the vibrations at Γ with pressure", "method": {"name": "harmonic modes at Γ, from force constants by perturbation theory in r²SCAN, in cells with 2% less and more volume, with the shape and atoms relaxed", "program": "The DFT code, with our own scripts for the modes and their slopes", "known_error": "In our tests on 14 insulators without moments, half of 62 measured slopes, all under 10 cm⁻¹ per GPa, were met within 0.4, and nine in ten within 1.1."}, "notes": ["A Grüneisen parameter is −d ln ν/d ln V, and a slope is that times the frequency over the bulk modulus, both at zero pressure and 0 K.", "In our tests, two codes' Grüneisen parameters differed by up to 0.15 for lines above 170 cm⁻¹, and mostly by up to 0.4 for those from 90 to 150, and none under 90 was compared. For a line near 90 cm⁻¹ that pressure softens fast, they were −5.9 and −4.4.", "Polar modes are taken at their transverse frequencies.", "The cell's angles change too, so the axes' changes needn't add up to the volume's.", "The values leave out spin–orbit coupling.", "The remaining notes are on the crystal's structure and ground state.", "In a wide-gap oxide of Ti, V, Nb, Ta, Mo or W, the gap in r²SCAN is typically 0 to 15% below the measured edge of absorption, by our tests."], "structure": {"cell": {"a": 8.895, "b": 8.407, "c": 9.479, "beta": 115.39}, "sites": [["Mg", "4e", 0, 0.2439, 0.25], ["Mg", "8f", 0.1576, 0.4708, 0.9941], ["Ta", "8f", 0.0821, 0.1421, 0.6271], ["O", "8f", 0.0358, 0.1002, 0.105], ["O", "8f", 0.0579, 0.3624, 0.582], ["O", "8f", 0.1488, 0.1423, 0.8548], ["O", "8f", 0.1966, 0.383, 0.3506]], "relaxed_in": "r²SCAN", "starting_structure": "a guess, made by putting other elements into another crystal's structure, and relaxing or resizing it with learned potentials"}, "values": {"highest_mode_slope_cm-1_per_GPa": 5.7, "highest_mode_gruneisen_parameter": 0.73, "least_gruneisen_parameter_of_modes_from_50_cm-1": -3.2, "modes": [{"frequency_cm-1": 74, "symmetry": "Bu", "allowed_in": "infrared", "gruneisen_parameter": -2.1, "slope_cm-1_per_GPa": -1.4, "kinetic_energy_and_motion": "Ta 70%, O 17%"}, {"frequency_cm-1": 83, "symmetry": "Bg", "allowed_in": "Raman", "gruneisen_parameter": -3.2, "slope_cm-1_per_GPa": -2.5, "kinetic_energy_and_motion": "Ta 61%, O 22%, Mg 17%"}, {"frequency_cm-1": 85, "symmetry": "Au", "allowed_in": "infrared", "gruneisen_parameter": -0.5, "slope_cm-1_per_GPa": -0.4, "kinetic_energy_and_motion": "Ta 73%"}, {"frequency_cm-1": 92, "symmetry": "Ag", "allowed_in": "Raman", "gruneisen_parameter": -2.3, "slope_cm-1_per_GPa": -2.0, "kinetic_energy_and_motion": "Ta 55%, O 31%"}, {"frequency_cm-1": 109, "symmetry": "Bg", "allowed_in": "Raman", "gruneisen_parameter": 0.3, "slope_cm-1_per_GPa": 0.3, "kinetic_energy_and_motion": "Ta 81%"}, {"frequency_cm-1": 120, "symmetry": "Ag", "allowed_in": "Raman", "gruneisen_parameter": -2.1, "slope_cm-1_per_GPa": -2.4, "kinetic_energy_and_motion": "O 45%, Ta 38%, Mg 18%"}, {"frequency_cm-1": 126, "symmetry": "Bg", "allowed_in": "Raman", "gruneisen_parameter": -0.3, "slope_cm-1_per_GPa": -0.4, "kinetic_energy_and_motion": "O 52%, Mg 27%, Ta 21%"}, {"frequency_cm-1": 134, "symmetry": "Au", "allowed_in": "infrared", "gruneisen_parameter": -0.1, "slope_cm-1_per_GPa": -0.2, "kinetic_energy_and_motion": "O 42%, Mg 31%, Ta 26%"}, {"frequency_cm-1": 138, "symmetry": "Bu", "allowed_in": "infrared", "gruneisen_parameter": -1.4, "slope_cm-1_per_GPa": -1.8, "kinetic_energy_and_motion": "O 69%, Mg 24%"}, {"frequency_cm-1": 141, "symmetry": "Ag", "allowed_in": "Raman", "gruneisen_parameter": -0.2, "slope_cm-1_per_GPa": -0.3, "kinetic_energy_and_motion": "Ta 66%, O 21%"}, {"frequency_cm-1": 155, "symmetry": "Bg", "allowed_in": "Raman", "gruneisen_parameter": -1.1, "slope_cm-1_per_GPa": -1.6, "kinetic_energy_and_motion": "Mg 42%, O 29%, Ta 29%"}, {"frequency_cm-1": 157, "symmetry": "Au", "allowed_in": "infrared", "gruneisen_parameter": 0.0, "slope_cm-1_per_GPa": 0.0, "kinetic_energy_and_motion": "Ta 44%, O 39%, Mg 17%"}, {"frequency_cm-1": 170, "symmetry": "Bu", "allowed_in": "infrared", "gruneisen_parameter": -1.4, "slope_cm-1_per_GPa": -2.2, "kinetic_energy_and_motion": "O 46%, Mg 42%"}, {"frequency_cm-1": 174, "symmetry": "Bg", "allowed_in": "Raman", "gruneisen_parameter": -0.11, "slope_cm-1_per_GPa": -0.2, "kinetic_energy_and_motion": "Ta 49%, O 37%"}, {"frequency_cm-1": 187, "symmetry": "Ag", "allowed_in": "Raman", "gruneisen_parameter": 0.1, "slope_cm-1_per_GPa": 0.2, "kinetic_energy_and_motion": "Ta 68%, O 18%"}, {"frequency_cm-1": 189, "symmetry": "Au", "allowed_in": "infrared", "gruneisen_parameter": -1.04, "slope_cm-1_per_GPa": -1.9, "kinetic_energy_and_motion": "Mg 49%, O 41%"}, {"frequency_cm-1": 197, "symmetry": "Ag", "allowed_in": "Raman", "gruneisen_parameter": 1.2, "slope_cm-1_per_GPa": 2.2, "kinetic_energy_and_motion": "Mg 43%, O 42%"}, {"frequency_cm-1": 203, "symmetry": "Bg", "allowed_in": "Raman", "gruneisen_parameter": -0.55, "slope_cm-1_per_GPa": -1.1, "kinetic_energy_and_motion": "O 57%, Mg 37%"}, {"frequency_cm-1": 219, "symmetry": "Bu", "allowed_in": "infrared", "gruneisen_parameter": -1.01, "slope_cm-1_per_GPa": -2.1, "kinetic_energy_and_motion": "O 62%, Mg 37%"}, {"frequency_cm-1": 237, "symmetry": "Ag", "allowed_in": "Raman", "gruneisen_parameter": 0.17, "slope_cm-1_per_GPa": 0.4, "kinetic_energy_and_motion": "O 82%, Mg 16%"}, {"frequency_cm-1": 237, "symmetry": "Au", "allowed_in": "infrared", "gruneisen_parameter": -0.15, "slope_cm-1_per_GPa": -0.3, "kinetic_energy_and_motion": "O 81%"}, {"frequency_cm-1": 239, "symmetry": "Bg", "allowed_in": "Raman", "gruneisen_parameter": 0.15, "slope_cm-1_per_GPa": 0.3, "kinetic_energy_and_motion": "O 77%, Mg 21%"}, {"frequency_cm-1": 266, "symmetry": "Bu", "allowed_in": "infrared", "gruneisen_parameter": -0.07, "slope_cm-1_per_GPa": -0.2, "kinetic_energy_and_motion": "O 54%, Mg 36%"}, {"frequency_cm-1": 269, "symmetry": "Ag", "allowed_in": "Raman", "gruneisen_parameter": -0.2, "slope_cm-1_per_GPa": -0.5, "kinetic_energy_and_motion": "O 63%, Mg 21%, Ta 16%"}, {"frequency_cm-1": 274, "symmetry": "Bg", "allowed_in": "Raman", "gruneisen_parameter": -0.07, "slope_cm-1_per_GPa": -0.2, "kinetic_energy_and_motion": "O 66%, Mg 22%"}, {"frequency_cm-1": 289, "symmetry": "Au", "allowed_in": "infrared", "gruneisen_parameter": -0.07, "slope_cm-1_per_GPa": -0.2, "kinetic_energy_and_motion": "O 49%, Ta 28%, Mg 23%"}, {"frequency_cm-1": 293, "symmetry": "Bu", "allowed_in": "infrared", "gruneisen_parameter": -0.38, "slope_cm-1_per_GPa": -1.1, "kinetic_energy_and_motion": "O 59%, Mg 24%, Ta 17%"}, {"frequency_cm-1": 296, "symmetry": "Ag", "allowed_in": "Raman", "gruneisen_parameter": 0.19, "slope_cm-1_per_GPa": 0.5, "kinetic_energy_and_motion": "O 68%, Mg 18%"}, {"frequency_cm-1": 302, "symmetry": "Au", "allowed_in": "infrared", "gruneisen_parameter": -0.32, "slope_cm-1_per_GPa": -0.9, "kinetic_energy_and_motion": "O 80%"}, {"frequency_cm-1": 323, "symmetry": "Bu", "allowed_in": "infrared", "gruneisen_parameter": 0.32, "slope_cm-1_per_GPa": 1.0, "kinetic_energy_and_motion": "O 53%, Mg 34%"}, {"frequency_cm-1": 330, "symmetry": "Bu", "allowed_in": "infrared", "gruneisen_parameter": 0.33, "slope_cm-1_per_GPa": 1.0, "kinetic_energy_and_motion": "O 57%, Mg 31%"}, {"frequency_cm-1": 330, "symmetry": "Au", "allowed_in": "infrared", "gruneisen_parameter": 0.01, "slope_cm-1_per_GPa": 0.0, "kinetic_energy_and_motion": "O 55%, Mg 34%"}, {"frequency_cm-1": 335, "symmetry": "Bg", "allowed_in": "Raman", "gruneisen_parameter": 0.36, "slope_cm-1_per_GPa": 1.1, "kinetic_energy_and_motion": "O 62%, Mg 33%"}, {"frequency_cm-1": 353, "symmetry": "Bu", "allowed_in": "infrared", "gruneisen_parameter": 1.06, "slope_cm-1_per_GPa": 3.5, "kinetic_energy_and_motion": "Mg 70%, O 23%"}, {"frequency_cm-1": 365, "symmetry": "Ag", "allowed_in": "Raman", "gruneisen_parameter": 0.76, "slope_cm-1_per_GPa": 2.6, "kinetic_energy_and_motion": "Mg 68%, O 27%"}, {"frequency_cm-1": 375, "symmetry": "Au", "allowed_in": "infrared", "gruneisen_parameter": 0.96, "slope_cm-1_per_GPa": 3.4, "kinetic_energy_and_motion": "Mg 63%, O 31%"}, {"frequency_cm-1": 376, "symmetry": "Bg", "allowed_in": "Raman", "gruneisen_parameter": 0.61, "slope_cm-1_per_GPa": 2.2, "kinetic_energy_and_motion": "Mg 66%, O 33%"}, {"frequency_cm-1": 389, "symmetry": "Bu", "allowed_in": "infrared", "gruneisen_parameter": 0.22, "slope_cm-1_per_GPa": 0.8, "kinetic_energy_and_motion": "Mg 53%, O 45%"}, {"frequency_cm-1": 397, "symmetry": "Ag", "allowed_in": "Raman", "gruneisen_parameter": 0.16, "slope_cm-1_per_GPa": 0.6, "kinetic_energy_and_motion": "O 60%, Mg 31%"}, {"frequency_cm-1": 397, "symmetry": "Bg", "allowed_in": "Raman", "gruneisen_parameter": 0.28, "slope_cm-1_per_GPa": 1.1, "kinetic_energy_and_motion": "Mg 55%, O 40%"}, {"frequency_cm-1": 416, "symmetry": "Ag", "allowed_in": "Raman", "gruneisen_parameter": 0.8, "slope_cm-1_per_GPa": 3.1, "kinetic_energy_and_motion": "Mg 66%, O 32%; stretches Mg–O"}, {"frequency_cm-1": 422, "symmetry": "Bg", "allowed_in": "Raman", "gruneisen_parameter": 1.09, "slope_cm-1_per_GPa": 4.3, "kinetic_energy_and_motion": "Mg 72%, O 21%; stretches Mg–O"}, {"frequency_cm-1": 432, "symmetry": "Au", "allowed_in": "infrared", "gruneisen_parameter": 0.55, "slope_cm-1_per_GPa": 2.2, "kinetic_energy_and_motion": "O 58%, Mg 38%"}, {"frequency_cm-1": 438, "symmetry": "Bu", "allowed_in": "infrared", "gruneisen_parameter": 1.07, "slope_cm-1_per_GPa": 4.4, "kinetic_energy_and_motion": "O 80%, Mg 17%; stretches Ta–O"}, {"frequency_cm-1": 454, "symmetry": "Ag", "allowed_in": "Raman", "gruneisen_parameter": 1.05, "slope_cm-1_per_GPa": 4.5, "kinetic_energy_and_motion": "O 89%"}, {"frequency_cm-1": 458, "symmetry": "Bg", "allowed_in": "Raman", "gruneisen_parameter": 0.79, "slope_cm-1_per_GPa": 3.4, "kinetic_energy_and_motion": "O 88%; stretches Ta–O"}, {"frequency_cm-1": 498, "symmetry": "Au", "allowed_in": "infrared", "gruneisen_parameter": 1.12, "slope_cm-1_per_GPa": 5.3, "kinetic_energy_and_motion": "O 65%, Mg 34%; stretches Mg–O"}, {"frequency_cm-1": 499, "symmetry": "Bu", "allowed_in": "infrared", "gruneisen_parameter": 1.44, "slope_cm-1_per_GPa": 6.8, "kinetic_energy_and_motion": "O 59%, Mg 38%; stretches Mg–O"}, {"frequency_cm-1": 504, "symmetry": "Au", "allowed_in": "infrared", "gruneisen_parameter": 1.24, "slope_cm-1_per_GPa": 5.9, "kinetic_energy_and_motion": "O 79%, Mg 20%; stretches Mg–O and Ta–O"}, {"frequency_cm-1": 505, "symmetry": "Bg", "allowed_in": "Raman", "gruneisen_parameter": 0.54, "slope_cm-1_per_GPa": 2.6, "kinetic_energy_and_motion": "O 91%; stretches Ta–O"}, {"frequency_cm-1": 510, "symmetry": "Ag", "allowed_in": "Raman", "gruneisen_parameter": 1.45, "slope_cm-1_per_GPa": 7.0, "kinetic_energy_and_motion": "O 62%, Mg 37%; stretches Mg–O"}, {"frequency_cm-1": 518, "symmetry": "Bg", "allowed_in": "Raman", "gruneisen_parameter": 1.25, "slope_cm-1_per_GPa": 6.1, "kinetic_energy_and_motion": "O 65%, Mg 33%; stretches Mg–O"}, {"frequency_cm-1": 526, "symmetry": "Ag", "allowed_in": "Raman", "gruneisen_parameter": 1.1, "slope_cm-1_per_GPa": 5.4, "kinetic_energy_and_motion": "O 83%, Mg 16%; stretches Mg–O and Ta–O"}, {"frequency_cm-1": 530, "symmetry": "Bu", "allowed_in": "infrared", "gruneisen_parameter": 1.35, "slope_cm-1_per_GPa": 6.8, "kinetic_energy_and_motion": "O 79%, Mg 18%; stretches Mg–O"}, {"frequency_cm-1": 530, "symmetry": "Au", "allowed_in": "infrared", "gruneisen_parameter": 1.55, "slope_cm-1_per_GPa": 7.7, "kinetic_energy_and_motion": "O 81%, Mg 18%; stretches Mg–O"}, {"frequency_cm-1": 536, "symmetry": "Bg", "allowed_in": "Raman", "gruneisen_parameter": 1.45, "slope_cm-1_per_GPa": 7.3, "kinetic_energy_and_motion": "O 72%, Mg 27%; stretches Mg–O"}, {"frequency_cm-1": 538, "symmetry": "Bu", "allowed_in": "infrared", "gruneisen_parameter": 1.41, "slope_cm-1_per_GPa": 7.1, "kinetic_energy_and_motion": "O 83%, Mg 16%; stretches Mg–O"}, {"frequency_cm-1": 541, "symmetry": "Bu", "allowed_in": "infrared", "gruneisen_parameter": 0.94, "slope_cm-1_per_GPa": 4.8, "kinetic_energy_and_motion": "O 88%; stretches Mg–O and Ta–O"}, {"frequency_cm-1": 541, "symmetry": "Au", "allowed_in": "infrared", "gruneisen_parameter": 0.92, "slope_cm-1_per_GPa": 4.7, "kinetic_energy_and_motion": "O 90%; stretches Ta–O and Mg–O"}, {"frequency_cm-1": 549, "symmetry": "Ag", "allowed_in": "Raman", "gruneisen_parameter": 0.58, "slope_cm-1_per_GPa": 3.0, "kinetic_energy_and_motion": "O 95%; stretches Ta–O"}, {"frequency_cm-1": 600, "symmetry": "Bu", "allowed_in": "infrared", "gruneisen_parameter": 0.8, "slope_cm-1_per_GPa": 4.5, "kinetic_energy_and_motion": "O 89%; stretches Ta–O and Mg–O"}, {"frequency_cm-1": 608, "symmetry": "Au", "allowed_in": "infrared", "gruneisen_parameter": 1.0, "slope_cm-1_per_GPa": 5.7, "kinetic_energy_and_motion": "O 92%; stretches Ta–O and Mg–O"}, {"frequency_cm-1": 640, "symmetry": "Bg", "allowed_in": "Raman", "gruneisen_parameter": 0.98, "slope_cm-1_per_GPa": 5.9, "kinetic_energy_and_motion": "O 93%; stretches Ta–O and Mg–O"}, {"frequency_cm-1": 663, "symmetry": "Au", "allowed_in": "infrared", "gruneisen_parameter": 0.56, "slope_cm-1_per_GPa": 3.5, "kinetic_energy_and_motion": "O 93%; stretches Ta–O and Mg–O"}, {"frequency_cm-1": 670, "symmetry": "Bg", "allowed_in": "Raman", "gruneisen_parameter": 1.15, "slope_cm-1_per_GPa": 7.3, "kinetic_energy_and_motion": "O 93%; stretches Ta–O and Mg–O"}, {"frequency_cm-1": 673, "symmetry": "Bu", "allowed_in": "infrared", "gruneisen_parameter": 1.18, "slope_cm-1_per_GPa": 7.5, "kinetic_energy_and_motion": "O 93%; stretches Ta–O"}, {"frequency_cm-1": 679, "symmetry": "Ag", "allowed_in": "Raman", "gruneisen_parameter": 1.18, "slope_cm-1_per_GPa": 7.5, "kinetic_energy_and_motion": "O 94%; stretches Ta–O and Mg–O"}, {"frequency_cm-1": 686, "symmetry": "Ag", "allowed_in": "Raman", "gruneisen_parameter": 0.74, "slope_cm-1_per_GPa": 4.8, "kinetic_energy_and_motion": "O 95%; stretches Ta–O and Mg–O"}, {"frequency_cm-1": 710, "symmetry": "Ag", "allowed_in": "Raman", "gruneisen_parameter": 0.88, "slope_cm-1_per_GPa": 5.8, "kinetic_energy_and_motion": "O 96%; stretches Ta–O and Mg–O"}, {"frequency_cm-1": 713, "symmetry": "Au", "allowed_in": "infrared", "gruneisen_parameter": 0.92, "slope_cm-1_per_GPa": 6.2, "kinetic_energy_and_motion": "O 92%; stretches Ta–O"}, {"frequency_cm-1": 737, "symmetry": "Bg", "allowed_in": "Raman", "gruneisen_parameter": 0.72, "slope_cm-1_per_GPa": 5.0, "kinetic_energy_and_motion": "O 92%; stretches Ta–O"}, {"frequency_cm-1": 787, "symmetry": "Bu", "allowed_in": "infrared", "gruneisen_parameter": 0.63, "slope_cm-1_per_GPa": 4.6, "kinetic_energy_and_motion": "O 99%; stretches Ta–O"}, {"frequency_cm-1": 808, "symmetry": "Au", "allowed_in": "infrared", "gruneisen_parameter": 0.66, "slope_cm-1_per_GPa": 5.0, "kinetic_energy_and_motion": "O 96%; stretches Ta–O"}, {"frequency_cm-1": 828, "symmetry": "Bg", "allowed_in": "Raman", "gruneisen_parameter": 0.72, "slope_cm-1_per_GPa": 5.6, "kinetic_energy_and_motion": "O 97%; stretches Ta–O"}, {"frequency_cm-1": 838, "symmetry": "Ag", "allowed_in": "Raman", "gruneisen_parameter": 0.73, "slope_cm-1_per_GPa": 5.7, "kinetic_energy_and_motion": "O 97%; stretches Ta–O"}], "bulk_modulus_GPa": 106, "percent_change_of_axes_for_1_percent_of_volume": {"a": 0.12, "b": 0.43, "c": 0.37}}, "ground_state": {"method": "r²SCAN", "program": "dft", "energy_above_hull_meV_per_atom": 57, "magnetic_order": "none"}, "notes_on_the_results": {"notes": ["A separate calculation of its harmonic spectrum, by frozen waves, found no imaginary mode at its own wavevectors."]}, "run_times": {"this_property": ["r²SCAN relaxation in a fixed cell, 9 runs (26 atoms, 144 k-points): from 23 s (3 steps) to 58 s (6 steps) on 16 vCPUs (AMD EPYC), summing to 5.1 min.", "r²SCAN DFPT Γ-point phonons with their ground state, 3 runs (26 atoms, 32 k-points): 47 s each on 16 vCPUs (AMD EPYC), summing to 2.4 min.", "Together these used 2.0 vCPU-hours."]}}